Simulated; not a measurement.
{"formula": "BaZnCl4", "space_group": "Pbcn", "property": "surface energy and band edges", "of": {"face": "(0 0 1)", "termination": "Cl, with Cl at 0.50 Å and BaZn at 1.56 Å beneath it as cut"}, "method": {"name": "r²SCAN+rVV10 on a slab, with HSE06 for the band edges that are marked so", "program": "dft", "known_error": "In our tests on ten faces, ionisation energies were on average 0.4 eV off in HSE06 and 0.8 in r²SCAN, and up to 1.1 and 1.7 too low (MgO), and seven faces' affinities 0.3 and 0.4 eV off on average, and up to 0.9 and 1.2; the surface energy is untested."}, "notes": ["The cut breaks 8.1 Ba–Cl (3.14 Å) bonds per nm², for the two new faces together.", "The slab is bare and stoichiometric. A learned potential (PET-OMat) chose its cut and starting positions, from which r²SCAN+rVV10 relaxed it, with its middle held. A reconstruction may have been missed.", "The remaining notes are on the crystal's structure and ground state.", "The gap of a halide in r²SCAN+rVV10 is typically 25 to 35% too narrow, by our tests."], "structure": {"cell": {"a": 6.487, "b": 15.28, "c": 6.755}, "sites": [["Ba", "4c", 0, 0.1291, 0.25], ["Zn", "4c", 0, 0.3897, 0.25], ["Cl", "8d", 0.1425, 0.299, 0.0189], ["Cl", "8d", 0.2458, 0.037, 0.9071]], "relaxed_in": "r²SCAN+rVV10", "starting_structure": "a measured one from the Crystallography Open Database", "slab": {"atoms": 72, "thickness_A": 20.3, "surface_cell": {"a": 6.49, "b": 15.28, "gamma": 90.0}}}, "values": {"surface_energy_J_per_m2": 0.32, "ionisation_energy_eV": 8.07, "electron_affinity_eV": 2.69, "ionisation_energy_hse06_eV": 8.68, "electron_affinity_hse06_eV": 2.43, "gap_at_face_eV": 5.37, "tensile_surface_stress_averaged_over_directions_N_per_m": 0.4, "outer_atoms_move_out_from_slab_middle_A": {"Cl": 0.04}}, "ground_state": {"method": "r²SCAN+rVV10", "program": "dft", "energy_above_hull_meV_per_atom": 0, "magnetic_order": "none"}, "run_times": {"this_property": ["The learned potential PET-OMat, first guess at the structure, which DFT may not use (24 atoms): 11 s on 4 vCPUs (Intel Xeon).", "The learned potential PET-OMat, screening and relaxations of candidate slabs, 3 runs (at most 128 atoms): from 45 s (1 face) to 7.5 min (14 faces) on 16 vCPUs, summing to 9.8 min.", "r²SCAN+rVV10 relaxation in a fixed cell, 9 runs (cell with vacuum): from 12 s (24 atoms, 9 k-points, 6 steps) to 70 s (72 atoms, 6 k-points, 5 steps) on 16 vCPUs, summing to 5.5 min.", "r²SCAN+rVV10 single point, 9 runs (cell with vacuum): from 9 s (24 atoms, 12 k-points) to 59 s (72 atoms, 8 k-points) on 16 vCPUs (AMD EPYC), summing to 3.8 min.", "r²SCAN+rVV10 single point, 6 runs (24 atoms): from 17 s (4 k-points, cell with vacuum) to 29 s (12 k-points, cell with vacuum) on 4 vCPUs, summing to 2.3 min.", "r²SCAN+rVV10 single point with band energies, 4 runs (cell with vacuum): from 40 s (48 atoms, 12 k-points, bands at 16 k-points) to 2.0 min (72 atoms, 8 k-points, bands at 14 k-points) on 16 vCPUs (AMD EPYC), summing to 5.4 min.", "r²SCAN+rVV10 single point with band energies, 2 runs (24 atoms, bands at 1 k-point): 24 s (8 k-points) and 27 s (12 k-points) on 4 vCPUs (Intel Xeon).", "HSE06 single point, 4 runs: from 16 s (24 atoms, 8 k-points) to 49 s (48 atoms, 2 k-points, cell with vacuum) on 16 vCPUs, summing to 2.2 min.", "Together these used 7.4 vCPU-hours.", "These runs were for 5 cuts of its faces together."]}}